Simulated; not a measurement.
{"material": "amorphous Al₅₃Si₄₇ oxynitride with 23% N", "family": "silicate, aluminate and oxynitride glasses", "design": {"Al": 53, "Mg": 0, "Sr": 0, "La": 0, "Y": 0, "Sc": 0, "Ta": 0, "Ti": 0, "nitrogen": 23}, "nominal_atomic_percent": {"Al": 20.73, "Si": 18.39, "O": 46.88, "N": 14.0}, "method": "A learned potential (a NEP fitted to r²SCAN) cooled 16 melts of about 400 atoms from 3739 K at 7 K/ps in LAMMPS. Anions were kept from pairing in the melts, and any percentage of N in the name is of the anions. The densities and neighbours are the potential's, at 300 K, over the 16 that stayed amorphous. The mean coordination counts the anions around a cation, which lie within 2.4 Å of Al and 2.1 Å of Si, or 0.1 Å more for nitrogen. The neighbours are counted in the same way. The rest are means over small cells, which the potential quenched faster. r²SCAN in the DFT code relaxed the atoms without spin, in a cell whose volume the potential had set, and HSE06 was run on the result. A gap lies between a cell's highest filled and lowest empty levels at Γ, so tail and defect states count. The formation energy is from the elements' crystals and O₂ and N₂ molecules, with no correction. The quench is many orders of magnitude faster than any real melt's, and the glass has no hydrogen or pores, so a deposited film may be denser or lighter. This composition may crystallise, unmix or lose nitrogen when it is really melted.", "check_against_measurements": {"summary": "This method's density was compared with 56 measurements on bulk silicate, aluminate and oxynitride glasses, of which 23 were new after the potential's last refit. It was 4% low on average and 11% low at worst, in the only glass with Ta, and a change between two glasses was off by 3.7% (root mean square). Only one glass had Ti, and every one with nitrogen also had Mg, Sr, Sc, Y or La. The number density is the same quantity over the known mean mass, so it has the same errors. No deposited film was compared, and nor was any gap, formation energy or coordination number.", "properties": {"density": {"bar": "met", "least_change_taken_as_resolved": "8%"}, "number density": {"bar": "met", "least_change_taken_as_resolved": "8%"}}}, "density_g_per_cm3": {"mean": 2.745, "standard_error": 0.01}, "atoms_per_nm3": {"mean": 81.768, "standard_error": 0.3}, "mean_coordination": {"mean": 4.168, "standard_error": 0.01}, "formation_energy_ev_per_atom": {"mean": -2.525, "standard_error": 0.012}, "r2scan_gap_ev": {"mean": 3.543, "standard_error": 0.132}, "hse06_gap_ev": {"mean": 4.481, "standard_error": 0.133}, "each_glass_density_g_per_cm3": [2.727, 2.682, 2.769, 2.741, 2.743, 2.759, 2.792, 2.819, 2.726, 2.763, 2.746, 2.691, 2.756, 2.675, 2.798, 2.738], "neighbours": {"Al": {"O": {"number": 3.379, "distance_angstrom": 1.831}, "N": {"number": 0.932, "distance_angstrom": 1.895}}, "Si": {"O": {"number": 2.624, "distance_angstrom": 1.647}, "N": {"number": 1.382, "distance_angstrom": 1.721}}}, "small_cells": {"asked": 6, "relaxed": 6, "with_hse06": 6, "whose_relaxation_ended_early": 0, "with_crystalline_order": 0}, "run_times": ["a learned potential's quench at 7 K/ps in LAMMPS, 4 melts to a run, 4 runs (399 to 401 atoms): 3,459 to 3,627 s each on 4 vCPUs (Intel Xeon).", "a learned potential's quench of 6 small cells in LAMMPS (79 atoms): 281 s on 4 vCPUs (AMD EPYC).", "r²SCAN relaxation, 6 runs (79 to 82 atoms): 13 to 63 s each on 16 vCPUs (AMD EPYC).", "r²SCAN single point, 6 runs (79 to 82 atoms): 5 to 13 s each on 16 vCPUs (AMD EPYC, Intel Xeon).", "HSE06 single point, 6 runs (79 to 82 atoms): 11 to 34 s each on 16 vCPUs (AMD EPYC, Intel Xeon)."]}